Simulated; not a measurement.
{"defect": "interstitial Na", "place": "2.2 Å into the amorphous SiO₂ from interface 1, the Si face, (0001), of 4H-SiC under SiO₂", "stack": "SiO₂ on the polar faces of 4H-SiC", "series": ["an interstitial at one place by the interface (at atom O253) in a stack of SiO₂ on the polar faces of 4H-SiC, by its element"], "model": "The clean cell has 282 atoms and is 11.1 × 11.1 Å in the plane. It repeats 15 Å of 4H-SiC and 11 Å of amorphous SiO₂, with no vacuum. In the plane the 4H-SiC has r²SCAN's lattice constant (a = 3.078 Å). The film is one small, fully bonded network of about 2.2 g/cm³, which stands in for the glass. Interface 1 has 11 Si–O bonds to the film, with one C adatom on three Si. Interface 2 has eight C–Si and three C–O bonds to the film. The cell is one of 48 networks that were annealed by switching bonds under a model of springs, with eight H atoms on chosen sorts of site. The learned potential PET-MAD relaxed the lowest, and r²SCAN chose among eight for a low energy, a clean gap, a small field in the channel and a usual density. The cell was aged until 47 anneals and pushes with PET-MAD proposed nothing that r²SCAN put 0.01 eV lower. r²SCAN then relaxed its atoms and its period. A real interface has many local structures, and this is only one.", "method": "Plane-wave PAW DFT in our DFT code, with waves that fade out about a cutoff of 510 eV and end at 561, the one k-point (¼, ¼, ¼) and 0.01 eV of Gaussian smearing. The meta-GGA r²SCAN and the screened hybrid HSE06 each relaxed all the atoms, at a fixed lattice. The learned potential PET-MAD, which knows no charge, relaxed 70 starts near this site and proposed 20 forms. Rough neutral single points, and then the relaxed states' orbitals, suggested which charges could be stable with the Fermi level between about -1.6 and 4.7 eV on HSE06's scale below. No charge past ±4 was tried, nor past ±2 in a cell that differs from the clean one only by an O atom or an added H. r²SCAN relaxed the likeliest forms, and some that were built by rule, with the charge +1 or 0. In each charge that it held, it also relaxed any new form among the lowest two that another learned potential found from those forms and 32 or more distortions. That search had two rounds, whose starts and forms are counted together, repeats included. The second had more and other distortions, and handed up to twice as many forms to r²SCAN. HSE06 relaxed the lowest of them and further starts, with the charge +1 or 0. Each charge's lowest state was then solved again, in every functional, with a free spin and a search for lower electronic states. A charge counts only if it stays at the defect. Its periodic images are removed by this study's own solution of Komsa and Pasquarello's model, with a Gaussian charge and a fitted dipole between layers of calculated permittivity, lined up at the far atoms. As a check, HSE06 relaxed each state again in a cell of twice the area, without that search. A layer's band edges are calculated apart, in the same functional on a k-mesh, and lined up by the potential at its inner atoms. They are the bulk material's, and lack a thin layer's confinement, though a monolayer's are those of the lone sheet. A crystal's have r²SCAN's shift from spin–orbit coupling, which nothing else has, and a glass's lie in the tails of its bands. No energy has vibrations or temperature.", "known_errors": "Against 10 measured levels of dangling bonds at Si and SiC under SiO₂, HSE06 was 0.58 eV off on average (28% of the gap). That failed our check, as it did no better between like cases than predicting no change. On Si its +1/0 levels were on average 0.31 eV too low (28%), and its 0/−1 levels 0.13 eV too high (12%). On SiC those of a C adatom over a second-layer C, which may not be the measured centre, were 2.01 eV too high (62%). On the hollow site, which was tried afterwards, its +1/0 level was 0.43 eV too low (13%), and its 0/−1 level 0.92 eV too high (28%). Against 46 measured levels of main-group defects in bulk crystals, placed in the middle of such stacks' channels, HSE06 gave a value for 43, and was 0.13 eV off on average (7% of the gap). That missed our marks, but beat predicting no change between like cases. Against 24 measured levels of transition metals placed likewise, HSE06 was 0.18 eV off on average (13% of the gap). That passed our check. Against 9 measured levels in insulators, which are less surely assigned, HSE06 gave a value for 7, and was 0.54 eV off on average (8% of the insulator's calculated gap), mostly too low. That missed our marks, but beat predicting no change between like cases. Against 36 measured valence offsets at insulators, HSE06 was 0.73 eV off on average (36% of their size), mostly too low. That missed our marks, but beat predicting no change between like cases. HSE06's isotropic hyperfine couplings were a median of 22% from 9 measured ones. That missed our marks, but beat predicting no change between like cases. This stack's HSE06 barrier for holes from 4H-SiC into amorphous SiO₂, at its (0001) face, is 0.64 eV (23%) under the median of 4 laboratories' measurements, which span 1.1 eV. This stack's HSE06 barrier for electrons from the valence edge of 4H-SiC into amorphous SiO₂, at its (0001) face, is 0.72 eV (12%) under one laboratory's measurement. A 4×4 k-mesh moved r²SCAN's formation energies of seven defects by up to 0.03 eV (about 1%) in a stack on Si that is 12 Å wide, and a Si vacancy's by 0.18 eV (about 5%) in one of 11 Å. The search for forms had one round unless the method says two, and it can miss a lower one, above all in a glass. After one round, a harder search put some charge over 0.1 eV lower in r²SCAN in 18 of 70 random defects, by 0.55 eV on average (19% of those formation energies) and up to 1.3. After two, a third round did so in 8 of 50 others, by 0.47 eV on average (23% of those formation energies) and up to 1.0. A state with fewer than two unpaired electrons had our DFT code's light search for lower electronic states, and its standard one lowered none of 180 such states. In 139 defects, VASP's r²SCAN levels on the same structures differed by 0.02 eV on average (0.8% of the first layer's HSE06 gap).", "notes": ["None of the other charges that were tried gave HSE06 a deep level in that range. This cell can't show a shallow level.", "The defect may have further levels in its own layer's wider gap, since a charge whose orbital lies in the bands of 4H-SiC can't be kept on it here."], "conventions": "Edges, levels and orbitals count from each functional's own valence edge of 4H-SiC, where that layer comes nearest to the defect. A formation energy has the Fermi level there, and exchanges atoms with bcc Na. A solid element has its r²SCAN structure, a dense k-mesh, and no spin unless it's Cr, Mn, Fe, Co or Ni. A hybrid's energy for a metal is a doubtful zero, as the program often warned there of an unstable state, and its search lowered Co and Ni by 0.1 to 0.3 eV an atom. Atoms keep their numbers in the clean stack. The near atoms' places count from the defect's centre, with z across the layers. Each is at its periodic image nearest that, so a bond may cross the cell's edge. An IAO charge is an atom's charge in our DFT code's intrinsic atomic orbitals.", "band_edges_eV": {"HSE06": {"4H-SiC": {"valence": 0.0, "conduction": 3.13}, "amorphous SiO₂": {"valence": -2.27, "conduction": 5.21}}, "HISS": {"4H-SiC": {"valence": 0.0, "conduction": 3.67}, "amorphous SiO₂": {"valence": -2.63, "conduction": 5.91}}, "TASK": {"4H-SiC": {"valence": 0.0, "conduction": 2.96}, "amorphous SiO₂": {"valence": -2.1, "conduction": 6.4}}, "r²SCAN": {"4H-SiC": {"valence": 0.0, "conduction": 2.6}, "amorphous SiO₂": {"valence": -1.84, "conduction": 4.52}}, "G₀W₀ from HSE06, in the bulk crystal, on HSE06's scale, with no like correction to the defect's levels": {"known_error": "G₀W₀'s edges aren't shown to be better than the hybrids'. It has no vertex terms or vibrations, its gap of Si is 1.41 eV, or 26% over the 1.12 measured at room temperature, and a start from r²SCAN made seven crystals' gaps 6 to 15% narrower.", "4H-SiC": {"valence": -0.68, "conduction": 3.01}}}, "lowest held charges as the Fermi level rises through the gap of 4H-SiC": {"HSE06": ["+1"], "HISS": ["+1"], "TASK": ["+1"], "r²SCAN": ["+1"]}, "charge_states": [{"charge": "+1", "formation_energy_eV": {"HSE06": -2.1, "HISS": -2.52, "r²SCAN": -1.89}, "in_HSE06": {"net_spin_moment_mu_B": 0, "atoms": [{"atom": "Na283", "bonds_angstrom": {"O238": 2.155, "O232": 2.253, "O241": 2.276, "O253": 2.457, "O236": 2.578, "O267": 2.595, "O250": 2.692}, "iao_charge": 0.84}], "new_bonds_angstrom": {"O232–Na283": 2.25, "O236–Na283": 2.58, "O238–Na283": 2.15, "O241–Na283": 2.28, "O250–Na283": 2.69, "O253–Na283": 2.46, "O267–Na283": 2.59}, "largest_move_of_a_host_atom_angstrom": {"within 5 Å": 0.22, "beyond": 0.19}, "included_correction_for_periodic_images_eV": 0.18, "near_atoms_angstrom": {"Na283": [0.0, 0.0, 0.0], "O238": [-1.18, 1.29, -1.26], "O232": [1.02, 1.78, 0.93], "O241": [-0.3, -1.93, -1.17], "O253": [2.01, 0.71, -1.21], "O236": [-1.48, -1.74, 1.2], "O267": [-2.34, 0.61, 0.94], "Si215": [2.36, 1.05, 0.32], "O250": [2.46, -0.42, 1.02], "Si220": [-0.53, -2.69, 0.27], "Si219": [-2.62, 0.8, -0.65], "O235": [0.94, -2.63, 0.93], "Si217": [-2.14, -0.55, 2.11], "Si218": [2.0, -1.78, 1.8], "Si174": [-0.08, -1.66, -2.83], "O225": [-2.99, -0.63, -1.32], "Si167": [-0.92, 1.4, -2.91]}}, "change of HSE06's formation energy in a cell of twice the area, eV": -0.01, "higher_forms_without_the_electronic_search": {"r²SCAN": [{"eV_higher": 0.3, "net_spin_moment_mu_B": 0, "new_bonds_angstrom": {"O222–Na283": 2.08, "O235–Na283": 2.22, "O241–Na283": 2.15, "O250–Na283": 2.24, "O253–Na283": 2.23}}]}}], "charges_tried_and_not_held": {"HSE06": {"0": "an electron lay in the stack's own empty states, wholly or in part"}, "r²SCAN": {"0": "an electron lay in the stack's own empty states, wholly or in part"}}, "agreement_of_the_functionals": {"formation_energies_of_one_sign": "1 of 1"}, "run_times": ["r²SCAN relaxation in our DFT code (282 atoms): 48 s on 16 vCPUs (AMD EPYC).", "search of the defect's forms with the learned potential PET-MAD, 2 runs (283 atoms): 626 to 698 s each on 16 vCPUs (AMD EPYC).", "r²SCAN single point with a search for lower states in our DFT code (282 atoms): 100 s on 16 vCPUs (AMD EPYC).", "r²SCAN rough single points on the proposed forms in our DFT code, 3 runs (283 atoms): 80 to 104 s each on 16 vCPUs (AMD EPYC 9755, Intel Xeon 6975P-C).", "r²SCAN relaxation in our DFT code, 8 runs (283 atoms): 10 to 20 s each on one H100.", "relaxations with a learned potential, and not DFT, 2 runs (283 atoms): 13 to 19 s each on one shared H100.", "r²SCAN single point with a search for lower states in our DFT code (283 atoms): 11 s on one H100.", "HSE06 relaxation in our DFT code (282 atoms): 221 s on 16 vCPUs (AMD EPYC).", "HSE06 single point with a search for lower states in our DFT code (282 atoms): 29 s on one H200.", "HSE06 relaxation in our DFT code, 3 runs (283 to 565 atoms): 15 to 33 s each on one H100.", "HSE06 single point with a search for lower states in our DFT code (283 atoms): 30 s on one H100.", "HISS single point with a search for lower states in our DFT code (283 atoms): 55 s on one H100.", "HISS single point with a search for lower states in our DFT code (282 atoms): 53 s on one H200.", "TASK single point with a search for lower states in our DFT code (283 atoms): 13 s on one H100.", "TASK single point with a search for lower states in our DFT code (282 atoms): 84 s on 16 vCPUs (AMD EPYC).", "HSE06 relaxation in our DFT code (564 atoms): 32 s on one H200."]}